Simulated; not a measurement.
{"formula": "Ca2NiMnCm2O8", "space_group": "Cm", "property": "magnetic ground state among collinear orders", "method": {"name": "r²SCAN+U (U = 2.4 eV on Ni and 1.7 eV on Mn)", "program": "dft", "known_error": "On oxides and halides with a U in our tests, it told rightly whether a magnet has a net moment or is an antiferromagnet in 158 of 184, missed measured ordered moments by 0.3 μB on average, and gave an order to 10 of 11 that really have none."}, "notes": ["The moments are spins alone, and a site's is that within a sphere whose radius is about 0.4 of its atom's shortest bond.", "A label such as Cm1 counts that element's sites, in the structure's order.", "The values with spin–orbit coupling rest on a further run, with no atom moved and the spins started along c. All the others leave it out.", "Nearly all the compounds of Cm from which the hull is built are copies of like elements' compounds, so a missing competing phase is likelier than usual.", "In our tests on oxides, the gap in r²SCAN with a U missed measured ones by 0.5 eV on average, and was about as often too wide as too narrow.", "With spin–orbit coupling a gap in r²SCAN+U is usually too narrow, so it needn't be nearer the real one than the gap without."], "caution": "Some of these results are doubtful; see the notes after them.", "values": {"magnetic_order": "antiferromagnetic", "kind_of_order_is_decided_in_this_method": true, "net_moment_μB_per_formula_unit": 0.0, "site_moments_μB": {"Ni": [1.62, -1.62], "Mn": [2.66, -2.66], "Cm1": [6.36, -6.36], "Cm2": [6.26, -6.26], "O1": [0.03, -0.03], "O2": [0.05, -0.05], "O3": [0.03, -0.03], "O5": [0.04, -0.04], "O6": [0.04, -0.04]}, "with_spin_orbit": {"sizes_of_spin_moments_μB": {"Ni": 1.61, "Mn": 2.66, "Cm": 6.13}}, "without_it_on_the_same_k_points": {"sizes_of_spin_moments_μB": {"Ni": 1.62, "Mn": 2.66, "Cm": 6.31}}, "list_of_orders": [{"order": "the ground state's order (spins opposed in all of the Cm2–Ni pairs at 3.11 Å, all of the Cm1–Mn pairs at 3.11 Å, all of the Cm1–Cm2 pairs at 3.79 Å, none of the Cm2–Ni pairs at 4.28 Å, none of the Cm1–Mn pairs at 4.28 Å and none of the Cm1–Cm2 pairs at 5.00 Å)", "energy_meV_per_magnetic_atom": -11.9}, {"order": "spins opposed in none of the Cm2–Ni pairs at 3.11 Å, all of the Cm1–Mn pairs at 3.11 Å, all of the Cm1–Cm2 pairs at 3.79 Å, none of the Cm2–Ni pairs at 4.28 Å, all of the Cm1–Mn pairs at 4.28 Å and all of the Cm1–Cm2 pairs at 5.00 Å", "energy_meV_per_magnetic_atom": -9.2}, {"order": "Cm opposed to Ni and Mn (spins opposed in all of the Cm2–Ni pairs at 3.11 Å, all of the Cm1–Mn pairs at 3.11 Å, none of the Cm1–Cm2 pairs at 3.79 Å, all of the Cm2–Ni pairs at 4.28 Å, all of the Cm1–Mn pairs at 4.28 Å and none of the Cm1–Cm2 pairs at 5.00 Å)", "energy_meV_per_magnetic_atom": -8.5}, {"order": "parallel spins", "energy_meV_per_magnetic_atom": 0}, {"order": "Mn opposed to Ni and Cm (spins opposed in none of the Cm2–Ni pairs at 3.11 Å, all of the Cm1–Mn pairs at 3.11 Å, none of the Cm1–Cm2 pairs at 3.79 Å, none of the Cm2–Ni pairs at 4.28 Å, all of the Cm1–Mn pairs at 4.28 Å and none of the Cm1–Cm2 pairs at 5.00 Å)", "energy_meV_per_magnetic_atom": 45}, {"order": "Mn and Cm opposed to Ni (spins opposed in all of the Cm2–Ni pairs at 3.11 Å, none of the Cm1–Mn pairs at 3.11 Å, none of the Cm1–Cm2 pairs at 3.79 Å, all of the Cm2–Ni pairs at 4.28 Å, none of the Cm1–Mn pairs at 4.28 Å and none of the Cm1–Cm2 pairs at 5.00 Å)", "energy_meV_per_magnetic_atom": 50}]}, "structure": {"cell": {"a": 11.813, "b": 5.293, "c": 5.512, "beta": 90.46}, "sites": [["Ca", "2a", 0, 0, 0], ["Ca", "2a", 0.2131, 0, 0.5107], ["Ni", "2a", 0.3555, 0, 0.9858], ["Mn", "2a", 0.8581, 0, 0.4865], ["Cm", "2a", 0.4958, 0, 0.4661], ["Cm", "2a", 0.7177, 0, 0.9731], ["O", "2a", 0.0198, 0, 0.4346], ["O", "2a", 0.1838, 0, 0.929], ["O", "2a", 0.5326, 0, 0.0495], ["O", "2a", 0.6893, 0, 0.5423], ["O", "4b", 0.3391, 0.2534, 0.2488], ["O", "4b", 0.3748, 0.2551, 0.7269]], "relaxed_in": "r²SCAN+U (U = 2.4 eV on Ni and 1.7 eV on Mn)", "starting_structure": "a guess, made by putting other elements into another crystal's structure, with its cell estimated from like compounds, by learned potentials and a fit to DFT's volumes"}, "ground_state": {"method": "r²SCAN+U", "program": "dft", "energy_above_hull_meV_per_atom": 34}, "notes_on_the_results": {"notes": ["By their coarse meshes of k-points, the list's energies can be several meV off.", "Spins are opposed in all of the Cm2–Ni pairs at 3.11 Å and in all of the Cm1–Mn pairs at 3.11 Å. The spins form alternating (011) layers, 1.9 Å apart. The pairs that O bridges at over 140° are Mn–O–Ni at 3.82 Å (167°), all parallel; Cm–O–Mn at 4.28 Å (161°), all parallel; Cm–O–Ni at 4.28 Å (160°), all parallel; and Cm–O–Cm at 5.00 to 5.29 Å (160 to 171°), all parallel.", "This is the lowest state found from 36 collinear starts. The list's distances and energies, per Ni or Mn or Cm atom, are from rougher runs with fewer k-points, on the structure relaxed from parallel spins. With the full k-points, and relaxed only where that promised a gain, this state lies 11.8 meV per Ni or Mn or Cm atom below parallel spins. Relaxing this order promised next to no gain, so its structure is the one to which the parallel start relaxed. The list leaves out further states, from −6.6 up.", "The ground state's band edges weren't searched for again with spin–orbit coupling, so its gap with that may be too wide."]}}